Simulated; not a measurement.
{"formula": "PrHBrCl", "space_group": "R3m", "property": "refractive index and optical absorption", "method": {"name": "r²SCAN+rVV10 by independent particles, moved to HSE06's gap, without excitons, local fields, phonons or spin–orbit coupling", "program": "our DFT code", "known_error": "We have no test with 4f electrons held in the core, and in our tests on 54 other crystals with direct gaps over 1.2 eV, it missed the refractive index measured below the gap by 3% on average."}, "notes": ["Local fields would lower the index and the absorption most for light polarised perpendicular to its layers. In our tests on four layered semiconductors, that index less the one within the layers was 0.2 to 0.6 too high, so a large birefringence may be half the real one, and a small one many times too small or of the wrong sign. The 4f electrons of Pr are held in the core, so every transition from or to them is missing, and the real crystal can absorb light below these onsets.", "The onsets rest on HSE06's gap, which is too narrow in such halides, and leave out excitons, which lower a real edge and so take back part of that error. In our tests on five, that gap lay from 1.5 eV under the measured edge of absorption to 0.3 above it.", "Coordinates of k are in the reciprocal axes of the conventional cell.", "The remaining notes are on the crystal's structure and ground state.", "Pr is calculated as trivalent, with its 4f electrons held in the core, so their moment and levels are left out. Its PAW file is pslibrary's, regenerated with an added f projector that was set by agreement with VASP.", "The gap in r²SCAN+rVV10 is usually too narrow, but the 4f levels that are left out, above all Pr's and Tb's, can really lie inside a wide gap, and make the real one narrower still."], "structure": {"cell": {"a": 3.988, "c": 20.241}, "sites": [["Pr", "3a", 0, 0, 0], ["H", "3a", 0, 0, 0.3343], ["Br", "3a", 0, 0, 0.7643], ["Cl", "3a", 0, 0, 0.5795]], "relaxed_in": "r²SCAN+rVV10", "starting_structure": "a calculated one from the Alexandria database"}, "values": {"refractive_index_at_long_wavelengths": 2.01, "electronic_permittivity": 4.05, "refractive_index_at_589_nm": 2.07, "refractive_index_at_589_nm_by_polarisation": {"across c": 2.11, "along c": 1.97}, "birefringence_at_long_wavelengths": 0.122, "birefringence_at_589_nm": 0.14, "abbe_number": 26, "onset_of_direct_absorption_at_1_per_μm_eV": 4.95, "onset_above_band_gap_eV": 0.0, "onset_of_direct_absorption_at_10_per_μm_eV": 5.05, "direct_absorption_at_589_nm_per_μm": 0, "efficiency_of_an_ideal_solar_cell_0.5_μm_thick_by_direct_absorption_percent": 0.0}, "ground_state": {"method": "r²SCAN+rVV10", "program": "our DFT code", "energy_above_hull_meV_per_atom": 1, "magnetic_order_without_4f_moments": "none"}, "notes_on_the_results": {"notes": ["Every transition is moved up by 0.61 eV, which makes the least direct gap 4.95 eV, as in HSE06. That is also its band gap.", "The transition across r²SCAN+rVV10's least direct gap, at the zone-boundary point k = (0, 0, 1.5), is allowed: its Kane energy 2|p|²/m is 7.16 eV, as a mean over polarisations (11 across c and 0.01 along c). That is summed over the 3 transitions within about 0.03 eV of the lowest.", "Some polarisation reaches 1 per μm at 4.95 eV, and at 5.16 eV all of them do, a spread of 0.21 eV. By axis, it is first reached at 4.95 eV across c and 5.16 eV along c.", "Up to 12 eV, the mean ε₂, smoothed by 0.1 eV, has peaks of 3.0 at 5.3 eV, 6.8 at 6.4 eV, 7.5 at 7.2 eV and 8.7 at 8.3 eV."]}, "run_times": {"this_property": ["Our DFT code, HSE06 single point with band energies (4 atoms, 64 k-points, bands at 2 k-points): 18 s on 16 vCPUs (Intel Xeon).", "Our DFT code, r²SCAN+rVV10 single point with independent-particle optics (4 atoms, 196 k-points, 36 bands, k·p interpolation between the k-points): 19 s on 4 vCPUs (Intel Xeon).", "Our DFT code, r²SCAN+rVV10 single point with independent-particle optics (4 atoms, 196 k-points, 1 k-point for the optics, 15 empty bands): 15 s on 4 vCPUs (Intel Xeon).", "Together these used 7.1 vCPU-minutes."]}}